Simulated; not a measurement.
{"formula": "Y8AuGe5", "space_group": "I-4", "property": "Mössbauer parameters", "of": {"nucleus": "197Au"}, "method": {"name": "r²SCAN", "program": "dft", "known_error": "Those of linear gold(I) were 11 to 38% too small, and those of square-planar gold(III) up to 1.9 mm/s off, most of all where the measured one is near zero."}, "notes": ["Spin–orbit coupling is left out, which can move the gradients at and beside Au. In our tests it moved some heavy elements' by next to nothing, and Bi's in Bi₂Se₃ by over half.", "The line was fitted to shifts from −1.47 to +2.45 mm/s, so one outside that range may be further off."], "structure": {"cell": {"a": 8.825, "c": 8.911}, "sites": [["Y", "8g", 0.0657, 0.3175, 0.9415], ["Y", "8g", 0.0676, 0.1868, 0.3139], ["Au", "2a", 0, 0, 0], ["Ge", "2c", 0, 0.5, 0.25], ["Ge", "8g", 0.1273, 0.251, 0.6262]], "relaxed_in": "r²SCAN", "starting_structure": "a calculated one from the Alexandria database"}, "values": {"sites": {"Au": {"isomer_shift_mm_per_s": null, "quadrupole_splitting_mm_per_s": -4.22, "Vzz_1e21_V_per_m2": -39.8, "asymmetry": 0, "Vzz_axis": "along c"}}}, "ground_state": {"method": "r²SCAN", "program": "dft", "energy_above_hull_meV_per_atom": 45, "magnetic_order": "none"}, "notes_on_the_results": {"notes": ["The parameters are for atoms at rest. Velocities are for the γ ray of 77.3 keV. The splitting has the sign of eQVzz, for the ground level's tabulated quadrupole moment Q of +547 mb (Stone, IAEA, INDC(NDS)-0833, 2021).", "At Au the isomer shift comes out as +7.41 mm/s.", "By Löwdin's projections in the DFT code, Au's d orbitals hold 9.57 electrons, and dxy + dx²−y² − (dxz + dyz)/2 − dz² is −0.02, with z along the axis of Vzz. These counts move charge from anions to cations, so they compare only between sites with like neighbours, and to about 0.03 electron. A positive imbalance makes Vzz more positive, but uneven p orbitals, which aren't counted, often outweigh it.", "The isomer shift is against a source in Pt, from the density at the nucleus by a straight line that is fitted to the measured shifts of 12 sites. It misses those by nearly a fifth of their range, so the shift isn't given as a value."]}, "run_times": {"this_property": ["r²SCAN single point with electric field gradients (14 atoms, 500 k-points): 2.5 min on 4 vCPUs (Intel Xeon).", "r²SCAN single point with electric field gradients on a coarser k-mesh as a check (14 atoms, 256 k-points): 1.7 min on 4 vCPUs (Intel Xeon).", "r²SCAN single point (14 atoms, 256 k-points): 15 s on 16 vCPUs (AMD EPYC).", "Together these used 21 vCPU-minutes."]}}